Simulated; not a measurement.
{"formula": "LaBiSe", "space_group": "I4/mmm", "property": "plasma frequency and Fermi velocity", "method": {"name": "r²SCAN+rVV10", "program": "The DFT code and BoltzTraP2 26.3.1", "known_error": "In our tests on 28 metals, its plasma frequencies missed the measured ones by 13% in the median and were mostly too high, most of all in the magnets Fe and FeSn, at 1.7 and 2.6 times the measured."}, "caution": "Some of these results are doubtful; see the notes after them.", "values": {"plasma_frequency_eV": null, "rms_fermi_velocity_1e5_m_per_s": null, "resistivity_times_mean_free_path_1e-16_ohm_m2": null}, "structure": {"cell": {"a": 4.348, "c": 18.645}, "sites": [["La", "4e", 0, 0, 0.1523], ["Bi", "4c", 0, 0.5, 0], ["Se", "4e", 0, 0, 0.3147]], "relaxed_in": "r²SCAN+rVV10", "starting_structure": "a calculated one from the Alexandria database"}, "ground_state": {"method": "r²SCAN+rVV10", "program": "dft", "energy_above_hull_meV_per_atom": 19, "magnetic_order": "none"}, "notes_on_the_results": {"notes": ["The sums over the Fermi surface are at 300 K, without spin–orbit coupling. The plasma frequency is Drude's, unscreened. All electrons are taken to have one mean free path λ, which isn't calculated. Correlations that make electrons heavier are left out. The figures below failed a check, so they are only a guide, and aren't given as values.", "The plasma frequency is 5.17 eV in the ab plane and 0.51 along c, with a root mean square of 4.23. The root-mean-square velocity is 12.4 × 10⁵ m/s. On their own k-mesh, these sums have 0.13 states per eV and atom at the Fermi level.", "The resistivity times λ is 26.0 × 10⁻¹⁶ Ω m² in the ab plane and 1000 along c, with a harmonic mean of 38.6. A product of over 999 isn't given as a value, since it is only rough, and the k-mesh's noise can make it far too low.", "These figures aren't settled: between the two densest k-meshes that were used, the lowest, the middle and the highest plasma frequency differ by 0.00, 0.69 and 0.69 eV, and their root mean square by 13%.", "These figures fail our check of the slopes at some points, where the interpolated ones are about 14% too shallow.", "The remaining notes are on the crystal's structure and ground state.", "The crystal lies 19 meV per atom above another structure of this formula, one from OQMD in space group P4/nmm.", "Spin–orbit coupling takes the ground state's density of states at the Fermi level from 0.09 to 0.13 per eV per atom."]}, "run_times": {"this_property": ["r²SCAN+rVV10 single point with band energies, 2 runs (6 atoms, 147 k-points): 11 s (bands at 60 k-points) and 15 s (bands at 108 k-points) on 4 vCPUs (Intel Xeon).", "r²SCAN+rVV10 single point with band energies, 16 runs (6 atoms, 147 k-points): from 8 s (bands at 320 k-points) to 58 s (bands at 2,970 k-points) on 16 vCPUs, summing to 6.5 min.", "BoltzTraP2, band interpolation and Boltzmann transport, 5 runs (6 atoms, 2 bands): from 4 s (60 irreducible k-points) to 22 s (1,826 irreducible k-points) on 4 vCPUs (AMD EPYC), summing to 41 s.", "BoltzTraP2, band interpolation and Boltzmann transport, 2 runs (6 atoms, 2 bands): 1.8 min (5,061 irreducible k-points) and 18 min (14,850 irreducible k-points) on 32 vCPUs (AMD EPYC).", "Together these used 12 vCPU-hours."]}}